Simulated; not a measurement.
{"series": "Ions by the loss of H from SiH3X, in the gas", "what_changes": "the ligand X", "about": "These values are gathered from the members' own records, and the series may have further members that aren't given here. A pair of members is compared in the methods that have both. The methods disagree on it if two put it in opposite orders, each by more than any stated margin, and it's otherwise too close to tell if one is within that margin. Signs are counted likewise. A percentage is null where the mean size is within the margin. Agreement between methods doesn't show that they're right.", "quantities": [{"quantity": "the threshold at 0 K of dissociative attachment, with the electron on what is lost, in eV", "methods_and_checks": ["A threshold is the least energy that an electron has to bring for the parts at rest, with no barrier or resonance calculated, and a negative one means that the step gives out energy. Single points in PySCF, in a triple-zeta basis with diffuse functions (quadruple zeta for CCSD(T)), on ωB97X-D3(BJ) structures, with a shared spin–orbit shift and, unless the value is vertical, zero-point energy. A member may never have been made. Each ion has the lowest form that any start reached. Other isomers weren't searched for, and may lie lower. Thresholds of attachment aren't checked against measurements."], "members": [{"member": "e⁻ + SiCpH3 → SiCpH2 + H⁻ (X = Cp)", "ωB97M-V": 3.16, "PBE0-D3(BJ)": 3.09, "r²SCAN-D4": 3.0, "B2GP-PLYP-D3(BJ)": 3.31, "CCSD(T)": 3.18}, {"member": "e⁻ + Si(allyl)H3 → Si(allyl)H2 + H⁻ (X = allyl, allyl)", "ωB97M-V": 3.16, "PBE0-D3(BJ)": 3.1, "r²SCAN-D4": 3.03, "B2GP-PLYP-D3(BJ)": 3.44, "CCSD(T)": 3.3}, {"member": "e⁻ + SiH4 → SiH3 + H⁻ (X = H)", "ωB97M-V": 3.16, "PBE0-D3(BJ)": 3.12, "r²SCAN-D4": 3.03, "B2GP-PLYP-D3(BJ)": 3.31, "CCSD(T)": 3.17}, {"member": "e⁻ + SiH3Me → SiH2Me + H⁻ (X = Me)", "ωB97M-V": 3.2, "PBE0-D3(BJ)": 3.15, "r²SCAN-D4": 3.06, "B2GP-PLYP-D3(BJ)": 3.34, "CCSD(T)": 3.21}, {"member": "e⁻ + SiH3Et → SiH2Et + H⁻ (X = Et)", "ωB97M-V": 3.2, "PBE0-D3(BJ)": 3.14, "r²SCAN-D4": 3.06, "B2GP-PLYP-D3(BJ)": 3.34, "CCSD(T)": 3.21}, {"member": "e⁻ + SiH3(nPr) → SiH2(nPr) + H⁻ (X = nPr, propyl)", "ωB97M-V": 3.2, "PBE0-D3(BJ)": 3.14, "r²SCAN-D4": 3.05, "B2GP-PLYP-D3(BJ)": 3.33, "CCSD(T)": 3.21}, {"member": "e⁻ + SiH3(iPr) → SiH2(iPr) + H⁻ (X = iPr, isopropyl)", "ωB97M-V": 3.2, "PBE0-D3(BJ)": 3.14, "r²SCAN-D4": 3.06, "B2GP-PLYP-D3(BJ)": 3.33, "CCSD(T)": 3.21}, {"member": "e⁻ + SiH3(nBu) → SiH2(nBu) + H⁻ (X = nBu, butyl)", "ωB97M-V": 3.21, "PBE0-D3(BJ)": 3.15, "r²SCAN-D4": 3.07, "B2GP-PLYP-D3(BJ)": 3.35, "CCSD(T)": 3.23}, {"member": "e⁻ + SiH3(iBu) → SiH2(iBu) + H⁻ (X = iBu, isobutyl)", "ωB97M-V": 3.19, "PBE0-D3(BJ)": 3.12, "r²SCAN-D4": 3.04, "B2GP-PLYP-D3(BJ)": 3.32, "CCSD(T)": 3.2}, {"member": "e⁻ + SiH3(tBu) → SiH2(tBu) + H⁻ (X = tBu, tert-butyl)", "ωB97M-V": 3.2, "PBE0-D3(BJ)": 3.14, "r²SCAN-D4": 3.06, "B2GP-PLYP-D3(BJ)": 3.34, "CCSD(T)": 3.21}, {"member": "e⁻ + SiH3(CH2tBu) → SiH2(CH2tBu) + H⁻ (X = CH2tBu, neopentyl)", "ωB97M-V": 3.18, "PBE0-D3(BJ)": 3.11, "r²SCAN-D4": 3.03, "B2GP-PLYP-D3(BJ)": 3.31, "CCSD(T)": 3.19}, {"member": "e⁻ + SiH3(CH2SiMe3) → SiH2(CH2SiMe3) + H⁻ (X = CH2SiMe3, trimethylsilylmethyl)", "ωB97M-V": 3.16, "PBE0-D3(BJ)": 3.1, "r²SCAN-D4": 3.02, "B2GP-PLYP-D3(BJ)": 3.3, "CCSD(T)": 3.18}, {"member": "e⁻ + SiH3(CH2Ph) → SiH2(CH2Ph) + H⁻ (X = CH2Ph, benzyl)", "ωB97M-V": 3.18, "PBE0-D3(BJ)": 3.12, "r²SCAN-D4": 3.03, "B2GP-PLYP-D3(BJ)": 3.32, "CCSD(T)": 3.2}, {"member": "e⁻ + SiH3(CF3) → SiH2(CF3) + H⁻ (X = CF3, trifluoromethyl)", "ωB97M-V": 3.21, "PBE0-D3(BJ)": 3.17, "r²SCAN-D4": 3.08, "B2GP-PLYP-D3(BJ)": 3.37, "CCSD(T)": 3.24}, {"member": "e⁻ + SiH3(vinyl) → SiH2(vinyl) + H⁻ (X = vinyl, vinyl)", "ωB97M-V": 3.09, "PBE0-D3(BJ)": 3.03, "r²SCAN-D4": 2.92, "B2GP-PLYP-D3(BJ)": 3.25, "CCSD(T)": 3.12}, {"member": "e⁻ + SiH3Ph → SiH2Ph + H⁻ (X = Ph)", "ωB97M-V": 3.1, "PBE0-D3(BJ)": 3.03, "r²SCAN-D4": 2.93, "B2GP-PLYP-D3(BJ)": 3.27, "CCSD(T)": 3.12}, {"member": "e⁻ + Si2H6 → Si2H5 + H⁻ (X = SiH3, silyl)", "ωB97M-V": 3.03, "PBE0-D3(BJ)": 3.0, "r²SCAN-D4": 2.91, "B2GP-PLYP-D3(BJ)": 3.18, "CCSD(T)": 3.05}, {"member": "e⁻ + SiH3(SiMe3) → SiH2(SiMe3) + H⁻ (X = SiMe3, trimethylsilyl)", "ωB97M-V": 3.01, "PBE0-D3(BJ)": 2.98, "r²SCAN-D4": 2.88, "B2GP-PLYP-D3(BJ)": 3.15, "CCSD(T)": 3.02}, {"member": "e⁻ + SiH3F → SiH2F + H⁻ (X = F)", "ωB97M-V": 3.24, "PBE0-D3(BJ)": 3.2, "r²SCAN-D4": 3.11, "B2GP-PLYP-D3(BJ)": 3.4, "CCSD(T)": 3.29}, {"member": "e⁻ + SiH3Cl → SiH2Cl + H⁻ (X = Cl)", "ωB97M-V": 3.15, "PBE0-D3(BJ)": 3.1, "r²SCAN-D4": 3.01, "B2GP-PLYP-D3(BJ)": 3.3, "CCSD(T)": 3.18}, {"member": "e⁻ + SiH3Br → SiH2Br + H⁻ (X = Br)", "ωB97M-V": 3.11, "PBE0-D3(BJ)": 3.07, "r²SCAN-D4": 2.98, "B2GP-PLYP-D3(BJ)": 3.26, "CCSD(T)": 3.15}, {"member": "e⁻ + SiH3I → SiH2I + H⁻ (X = I)", "ωB97M-V": 3.06, "PBE0-D3(BJ)": 3.02, "r²SCAN-D4": 2.92, "B2GP-PLYP-D3(BJ)": 3.2, "CCSD(T)": 3.09}, {"member": "e⁻ + SiH3(NCO) → SiH2(NCO) + H⁻ (X = NCO, isocyanato)", "ωB97M-V": 3.17, "PBE0-D3(BJ)": 3.11, "r²SCAN-D4": 3.02, "B2GP-PLYP-D3(BJ)": 3.32, "CCSD(T)": 3.2}, {"member": "e⁻ + SiH3(NH2) → SiH2(NH2) + H⁻ (X = NH2, amido)", "ωB97M-V": 3.1, "PBE0-D3(BJ)": 3.05, "r²SCAN-D4": 2.95, "B2GP-PLYP-D3(BJ)": 3.25, "CCSD(T)": 3.14}, {"member": "e⁻ + SiH3(NHMe) → SiH2(NHMe) + H⁻ (X = NHMe, methylamido)", "ωB97M-V": 3.07, "PBE0-D3(BJ)": 3.02, "r²SCAN-D4": 2.92, "B2GP-PLYP-D3(BJ)": 3.22, "CCSD(T)": 3.11}, {"member": "e⁻ + SiH3(NHtBu) → SiH2(NHtBu) + H⁻ (X = NHtBu, tert-butylamido)", "ωB97M-V": 3.09, "PBE0-D3(BJ)": 3.02, "r²SCAN-D4": 2.93, "B2GP-PLYP-D3(BJ)": 3.23, "CCSD(T)": 3.11}, {"member": "e⁻ + SiH3(NMe2) → SiH2(NMe2) + H⁻ (X = NMe2, dimethylamido)", "ωB97M-V": 3.02, "PBE0-D3(BJ)": 2.97, "r²SCAN-D4": 2.88, "B2GP-PLYP-D3(BJ)": 3.17, "CCSD(T)": 3.06}, {"member": "e⁻ + SiH3(NEtMe) → SiH2(NEtMe) + H⁻ (X = NEtMe, ethylmethylamido)", "ωB97M-V": 3.03, "PBE0-D3(BJ)": 2.98, "r²SCAN-D4": 2.88, "B2GP-PLYP-D3(BJ)": 3.18, "CCSD(T)": 3.06}, {"member": "e⁻ + SiH3(NEt2) → SiH2(NEt2) + H⁻ (X = NEt2, diethylamido)", "ωB97M-V": 3.03, "PBE0-D3(BJ)": 2.97, "r²SCAN-D4": 2.88, "B2GP-PLYP-D3(BJ)": 3.17, "CCSD(T)": 3.06}, {"member": "e⁻ + SiH3(NiPr2) → SiH2(NiPr2) + H⁻ (X = NiPr2, diisopropylamido)", "ωB97M-V": 3.03, "PBE0-D3(BJ)": 2.97, "r²SCAN-D4": 2.88, "B2GP-PLYP-D3(BJ)": 3.17, "CCSD(T)": 3.06}, {"member": "e⁻ + SiH3(NsBu2) → SiH2(NsBu2) + H⁻ (X = NsBu2, di-sec-butylamido)", "ωB97M-V": 3.03, "PBE0-D3(BJ)": 2.97, "r²SCAN-D4": 2.88, "B2GP-PLYP-D3(BJ)": 3.17}, {"member": "e⁻ + SiH3(NC4H8) → SiH2(NC4H8) + H⁻ (X = NC4H8, pyrrolidino)", "ωB97M-V": 3.03, "PBE0-D3(BJ)": 2.97, "r²SCAN-D4": 2.87, "B2GP-PLYP-D3(BJ)": 3.17, "CCSD(T)": 3.07}, {"member": "e⁻ + SiH3(NSi2H6) → SiH2(NSi2H6) + H⁻ (X = NSi2H6, disilylamido)", "ωB97M-V": 3.13, "PBE0-D3(BJ)": 3.09, "r²SCAN-D4": 3.0, "B2GP-PLYP-D3(BJ)": 3.28, "CCSD(T)": 3.16}, {"member": "e⁻ + SiH3(hmds) → SiH2(hmds) + H⁻ (X = hmds, bis(trimethylsilyl)amido)", "ωB97M-V": 3.12, "PBE0-D3(BJ)": 3.07, "r²SCAN-D4": 2.98, "B2GP-PLYP-D3(BJ)": 3.27}, {"member": "e⁻ + SiH3(OH) → SiH2(OH) + H⁻ (X = OH, hydroxo)", "ωB97M-V": 3.19, "PBE0-D3(BJ)": 3.14, "r²SCAN-D4": 3.05, "B2GP-PLYP-D3(BJ)": 3.34, "CCSD(T)": 3.22}, {"member": "e⁻ + SiH3(OMe) → SiH2(OMe) + H⁻ (X = OMe, methoxo)", "ωB97M-V": 3.18, "PBE0-D3(BJ)": 3.13, "r²SCAN-D4": 3.04, "B2GP-PLYP-D3(BJ)": 3.33, "CCSD(T)": 3.22}, {"member": "e⁻ + SiH3(OEt) → SiH2(OEt) + H⁻ (X = OEt, ethoxo)", "ωB97M-V": 3.18, "PBE0-D3(BJ)": 3.13, "r²SCAN-D4": 3.04, "B2GP-PLYP-D3(BJ)": 3.33, "CCSD(T)": 3.22}, {"member": "e⁻ + SiH3(OiPr) → SiH2(OiPr) + H⁻ (X = OiPr, isopropoxo)", "ωB97M-V": 3.17, "PBE0-D3(BJ)": 3.11, "r²SCAN-D4": 3.02, "B2GP-PLYP-D3(BJ)": 3.32, "CCSD(T)": 3.2}, {"member": "e⁻ + SiH3(OtBu) → SiH2(OtBu) + H⁻ (X = OtBu, tert-butoxo)", "ωB97M-V": 3.17, "PBE0-D3(BJ)": 3.11, "r²SCAN-D4": 3.03, "B2GP-PLYP-D3(BJ)": 3.32, "CCSD(T)": 3.2}, {"member": "e⁻ + SiH3(OCH2CF3) → SiH2(OCH2CF3) + H⁻ (X = OCH2CF3, 2,2,2-trifluoroethoxo)", "ωB97M-V": 3.19, "PBE0-D3(BJ)": 3.13, "r²SCAN-D4": 3.05, "B2GP-PLYP-D3(BJ)": 3.34, "CCSD(T)": 3.23}, {"member": "e⁻ + SiH3(OPh) → SiH2(OPh) + H⁻ (X = OPh, phenoxo)", "ωB97M-V": 3.19, "PBE0-D3(BJ)": 3.14, "r²SCAN-D4": 3.05, "B2GP-PLYP-D3(BJ)": 3.34, "CCSD(T)": 3.23}, {"member": "e⁻ + (SiH3)2O → SiH2(OSiH3) + H⁻ (X = OSiH3, siloxo)", "ωB97M-V": 3.21, "PBE0-D3(BJ)": 3.15, "r²SCAN-D4": 3.07, "B2GP-PLYP-D3(BJ)": 3.35, "CCSD(T)": 3.24}, {"member": "e⁻ + SiH3(OSiMe3) → SiH2(OSiMe3) + H⁻ (X = OSiMe3, trimethylsiloxo)", "ωB97M-V": 3.2, "PBE0-D3(BJ)": 3.14, "r²SCAN-D4": 3.06, "B2GP-PLYP-D3(BJ)": 3.34, "CCSD(T)": 3.23}, {"member": "e⁻ + SiH3(SH) → SiH2(SH) + H⁻ (X = SH, sulfanyl)", "ωB97M-V": 3.07, "PBE0-D3(BJ)": 3.02, "r²SCAN-D4": 2.93, "B2GP-PLYP-D3(BJ)": 3.22, "CCSD(T)": 3.1}, {"member": "e⁻ + SiH3(SMe) → SiH2(SMe) + H⁻ (X = SMe, methanethiolato)", "ωB97M-V": 3.06, "PBE0-D3(BJ)": 3.0, "r²SCAN-D4": 2.91, "B2GP-PLYP-D3(BJ)": 3.2, "CCSD(T)": 3.08}, {"member": "e⁻ + SiH3(StBu) → SiH2(StBu) + H⁻ (X = StBu, tert-butanethiolato)", "ωB97M-V": 3.04, "PBE0-D3(BJ)": 2.98, "r²SCAN-D4": 2.89, "B2GP-PLYP-D3(BJ)": 3.18, "CCSD(T)": 3.07}, {"member": "e⁻ + SiH3(OAc) → SiH2(OAc) + H⁻ (X = OAc, acetato)", "ωB97M-V": 3.23, "PBE0-D3(BJ)": 3.18, "r²SCAN-D4": 3.09, "B2GP-PLYP-D3(BJ)": 3.38, "CCSD(T)": 3.27}, {"member": "e⁻ + SiH3(hfac) → SiH2(hfac) + H⁻ (X = hfac, hexafluoroacetylacetonato)", "ωB97M-V": 0.92, "PBE0-D3(BJ)": 0.92, "r²SCAN-D4": 0.83, "B2GP-PLYP-D3(BJ)": 1.19}, {"member": "e⁻ + SiH3(Me-amd) → SiH2(Me-amd) + H⁻ (X = Me-amd, N,N'-dimethylacetamidinato)", "ωB97M-V": 3.15, "PBE0-D3(BJ)": 3.08, "r²SCAN-D4": 2.99, "B2GP-PLYP-D3(BJ)": 3.29, "CCSD(T)": 3.17}, {"member": "e⁻ + SiH3(iPr-amd) → SiH2(iPr-amd) + H⁻ (X = iPr-amd, N,N'-diisopropylacetamidinato)", "ωB97M-V": 2.95, "PBE0-D3(BJ)": 2.95, "r²SCAN-D4": 2.88, "B2GP-PLYP-D3(BJ)": 3.16}, {"member": "e⁻ + SiH3(dmae) → SiH2(dmae) + H⁻ (X = dmae, 2-dimethylaminoethoxo)", "ωB97M-V": 3.1, "PBE0-D3(BJ)": 3.02, "r²SCAN-D4": 2.92, "B2GP-PLYP-D3(BJ)": 3.24, "CCSD(T)": 3.13}, {"member": "e⁻ + SiH3(dmp) → SiH2(dmp) + H⁻ (X = dmp, 3-dimethylaminopropyl)", "ωB97M-V": 3.12, "PBE0-D3(BJ)": 3.03, "r²SCAN-D4": 2.93, "B2GP-PLYP-D3(BJ)": 3.24, "CCSD(T)": 3.13}], "agreement": {"margin": 0.05, "all methods": {"on_each_member's_sign": {"agree": 52, "disagree": 0}, "on_each_pair's_order": {"agree": 680, "disagree": 2, "too_close_to_tell": 644}}, "PBE0-D3(BJ) against ωB97M-V": {"on_each_member's_sign": {"agree": 52, "disagree": 0}, "on_each_pair's_order": {"agree": 723, "disagree": 0, "too_close_to_tell": 603}, "mean_difference": -0.0538, "mean_absolute_difference_as_percent_of_the_mean_size": 1.7, "mean_absolute_difference_in_changes_between_members_as_percent_of_their_mean_size": 9.6}, "r²SCAN-D4 against ωB97M-V": {"on_each_member's_sign": {"agree": 52, "disagree": 0}, "on_each_pair's_order": {"agree": 715, "disagree": 0, "too_close_to_tell": 611}, "mean_difference": -0.143, "mean_absolute_difference_as_percent_of_the_mean_size": 4.6, "mean_absolute_difference_in_changes_between_members_as_percent_of_their_mean_size": 10.8}, "B2GP-PLYP-D3(BJ) against ωB97M-V": {"on_each_member's_sign": {"agree": 52, "disagree": 0}, "on_each_pair's_order": {"agree": 752, "disagree": 1, "too_close_to_tell": 573}, "mean_difference": 0.151, "mean_absolute_difference_as_percent_of_the_mean_size": 4.9, "mean_absolute_difference_in_changes_between_members_as_percent_of_their_mean_size": 12.5}, "CCSD(T) against ωB97M-V": {"on_each_member's_sign": {"agree": 48, "disagree": 0}, "on_each_pair's_order": {"agree": 588, "disagree": 0, "too_close_to_tell": 540}, "mean_difference": 0.0288, "mean_absolute_difference_as_percent_of_the_mean_size": 0.9, "mean_absolute_difference_in_changes_between_members_as_percent_of_their_mean_size": 21.9}}}, {"quantity": "the threshold at 0 K of dissociative ionisation, in eV", "methods_and_checks": ["A threshold is the least energy that an electron has to bring for the parts at rest, with no barrier or resonance calculated, and a negative one means that the step gives out energy. Single points in PySCF, in a triple-zeta basis with diffuse functions (quadruple zeta for CCSD(T)), on ωB97X-D3(BJ) structures, with a shared spin–orbit shift and, unless the value is vertical, zero-point energy. A member may never have been made. Each ion has the lowest form that any start reached. Other isomers weren't searched for, and may lie lower. The check that follows covers only the members that are marked as within it. On 16 measured thresholds of dissociative ionisation (of halomethanes, three hydrides and three carbonyls), ωB97M-V is off by a mean of 0.25 eV (2.1%), which passes the limit of 3% that was set beforehand, as do its trends."], "members": [{"member": "e⁻ + SiCpH3 → SiCpH2⁺ (rearranged) + H + 2 e⁻ (X = Cp)", "note": "SiCpH2⁺ has 1 new Si–C contact at a bonding distance (1.93 Å). So this value isn't comparable with an intact ion's.", "ωB97M-V": 9.92, "PBE0-D3(BJ)": 9.78, "r²SCAN-D4": 9.85, "B2GP-PLYP-D3(BJ)": 9.88, "CCSD(T)": 10.06}, {"member": "e⁻ + Si(allyl)H3 → Si(allyl)H2⁺ + H + 2 e⁻ (X = allyl, allyl)", "ωB97M-V": 10.29, "PBE0-D3(BJ)": 10.18, "r²SCAN-D4": 10.25, "B2GP-PLYP-D3(BJ)": 10.32, "CCSD(T)": 10.45}, {"member": "e⁻ + SiH4 → SiH3⁺ + H + 2 e⁻ (X = H)", "ωB97M-V": 11.89, "PBE0-D3(BJ)": 11.93, "r²SCAN-D4": 12.05, "B2GP-PLYP-D3(BJ)": 11.83, "CCSD(T)": 11.99}, {"member": "e⁻ + SiH3Me → SiH2Me⁺ + H + 2 e⁻ (X = Me)", "ωB97M-V": 11.17, "PBE0-D3(BJ)": 11.16, "r²SCAN-D4": 11.25, "B2GP-PLYP-D3(BJ)": 11.13, "CCSD(T)": 11.29}, {"member": "e⁻ + SiH3Et → SiH2Et⁺ + H + 2 e⁻ (X = Et)", "ωB97M-V": 10.89, "PBE0-D3(BJ)": 10.83, "r²SCAN-D4": 10.9, "B2GP-PLYP-D3(BJ)": 10.9, "CCSD(T)": 11.02}, {"member": "e⁻ + SiH3(nPr) → SiH2(nPr)⁺ + H + 2 e⁻ (X = nPr, propyl)", "ωB97M-V": 10.74, "PBE0-D3(BJ)": 10.67, "r²SCAN-D4": 10.78, "B2GP-PLYP-D3(BJ)": 10.75, "CCSD(T)": 10.88}, {"member": "e⁻ + SiH3(iPr) → SiH2(iPr)⁺ + H + 2 e⁻ (X = iPr, isopropyl)", "ωB97M-V": 10.77, "PBE0-D3(BJ)": 10.69, "r²SCAN-D4": 10.77, "B2GP-PLYP-D3(BJ)": 10.78, "CCSD(T)": 10.91}, {"member": "e⁻ + SiH3(nBu) → SiH2(nBu)⁺ + H + 2 e⁻ (X = nBu, butyl)", "ωB97M-V": 10.49, "PBE0-D3(BJ)": 10.38, "r²SCAN-D4": 10.48, "B2GP-PLYP-D3(BJ)": 10.49, "CCSD(T)": 10.62}, {"member": "e⁻ + SiH3(iBu) → SiH2(iBu)⁺ + H + 2 e⁻ (X = iBu, isobutyl)", "ωB97M-V": 10.58, "PBE0-D3(BJ)": 10.47, "r²SCAN-D4": 10.54, "B2GP-PLYP-D3(BJ)": 10.56, "CCSD(T)": 10.7}, {"member": "e⁻ + SiH3(tBu) → SiH2(tBu)⁺ + H + 2 e⁻ (X = tBu, tert-butyl)", "ωB97M-V": 10.7, "PBE0-D3(BJ)": 10.6, "r²SCAN-D4": 10.69, "B2GP-PLYP-D3(BJ)": 10.7, "CCSD(T)": 10.84}, {"member": "e⁻ + SiH3(CH2tBu) → SiH2(CH2tBu)⁺ + H + 2 e⁻ (X = CH2tBu, neopentyl)", "ωB97M-V": 10.55, "PBE0-D3(BJ)": 10.45, "r²SCAN-D4": 10.56, "B2GP-PLYP-D3(BJ)": 10.55, "CCSD(T)": 10.7}, {"member": "e⁻ + SiH3(CH2SiMe3) → SiH2(CH2SiMe3)⁺ (rearranged) + H + 2 e⁻ (X = CH2SiMe3, trimethylsilylmethyl)", "note": "SiH2(CH2SiMe3)⁺ has 1 stretched or broken Si–C bond (2.97 Å) and 1 new Si–C contact at a bonding distance (1.88 Å). So this value isn't comparable with an intact ion's.", "ωB97M-V": 9.91, "PBE0-D3(BJ)": 9.82, "r²SCAN-D4": 9.89, "B2GP-PLYP-D3(BJ)": 9.89, "CCSD(T)": 10.08}, {"member": "e⁻ + SiH3(CH2Ph) → SiH2(CH2Ph)⁺ (rearranged) + H + 2 e⁻ (X = CH2Ph, benzyl)", "note": "SiH2(CH2Ph)⁺ has 2 new Si–C contacts at a bonding distance (2.13 Å). So this value isn't comparable with an intact ion's.", "ωB97M-V": 10.2, "PBE0-D3(BJ)": 10.08, "r²SCAN-D4": 10.16, "B2GP-PLYP-D3(BJ)": 10.21, "CCSD(T)": 10.34}, {"member": "e⁻ + SiH3(CF3) → SiH2(CF3)⁺ (rearranged) + H + 2 e⁻ (X = CF3, trifluoromethyl)", "note": "SiH2(CF3)⁺ has 1 stretched or broken C–F bond (2.76 Å) and 1 new Si–F contact at a bonding distance (1.57 Å). So this value isn't comparable with an intact ion's.", "ωB97M-V": 10.57, "PBE0-D3(BJ)": 10.64, "r²SCAN-D4": 10.6, "B2GP-PLYP-D3(BJ)": 10.5, "CCSD(T)": 10.61}, {"member": "e⁻ + SiH3(vinyl) → SiH2(vinyl)⁺ + H + 2 e⁻ (X = vinyl, vinyl)", "ωB97M-V": 10.88, "PBE0-D3(BJ)": 10.85, "r²SCAN-D4": 10.94, "B2GP-PLYP-D3(BJ)": 10.81, "CCSD(T)": 11.01}, {"member": "e⁻ + SiH3Ph → SiH2Ph⁺ + H + 2 e⁻ (X = Ph)", "ωB97M-V": 10.53, "PBE0-D3(BJ)": 10.45, "r²SCAN-D4": 10.51, "B2GP-PLYP-D3(BJ)": 10.43, "CCSD(T)": 10.64}, {"member": "e⁻ + Si2H6 → Si2H5⁺ + H + 2 e⁻ (X = SiH3, silyl)", "ωB97M-V": 11.3, "PBE0-D3(BJ)": 11.32, "r²SCAN-D4": 11.43, "B2GP-PLYP-D3(BJ)": 11.24, "CCSD(T)": 11.4}, {"member": "e⁻ + SiH3(SiMe3) → SiH2(SiMe3)⁺ + H + 2 e⁻ (X = SiMe3, trimethylsilyl)", "ωB97M-V": 10.7, "PBE0-D3(BJ)": 10.69, "r²SCAN-D4": 10.8, "B2GP-PLYP-D3(BJ)": 10.67, "CCSD(T)": 10.85}, {"member": "e⁻ + SiH3F → SiH2F⁺ + H + 2 e⁻ (X = F)", "ωB97M-V": 11.96, "PBE0-D3(BJ)": 11.98, "r²SCAN-D4": 12.06, "B2GP-PLYP-D3(BJ)": 11.93, "CCSD(T)": 12.05}, {"member": "e⁻ + SiH3Cl → SiH2Cl⁺ + H + 2 e⁻ (X = Cl)", "ωB97M-V": 11.66, "PBE0-D3(BJ)": 11.66, "r²SCAN-D4": 11.73, "B2GP-PLYP-D3(BJ)": 11.63, "CCSD(T)": 11.76}, {"member": "e⁻ + SiH3Br → SiH2Br⁺ + H + 2 e⁻ (X = Br)", "ωB97M-V": 11.56, "PBE0-D3(BJ)": 11.53, "r²SCAN-D4": 11.6, "B2GP-PLYP-D3(BJ)": 11.5, "CCSD(T)": 11.63}, {"member": "e⁻ + SiH3I → SiH2I⁺ + H + 2 e⁻ (X = I)", "ωB97M-V": 11.39, "PBE0-D3(BJ)": 11.33, "r²SCAN-D4": 11.39, "B2GP-PLYP-D3(BJ)": 11.29, "CCSD(T)": 11.42}, {"member": "e⁻ + SiH3(NCO) → SiH2(NCO)⁺ + H + 2 e⁻ (X = NCO, isocyanato)", "ωB97M-V": 11.37, "PBE0-D3(BJ)": 11.38, "r²SCAN-D4": 11.44, "B2GP-PLYP-D3(BJ)": 11.35, "CCSD(T)": 11.49}, {"member": "e⁻ + SiH3(NH2) → SiH2(NH2)⁺ + H + 2 e⁻ (X = NH2, amido)", "ωB97M-V": 10.44, "PBE0-D3(BJ)": 10.43, "r²SCAN-D4": 10.48, "B2GP-PLYP-D3(BJ)": 10.39, "CCSD(T)": 10.52}, {"member": "e⁻ + SiH3(NHtBu) → SiH2(NHtBu)⁺ + H + 2 e⁻ (X = NHtBu, tert-butylamido)", "ωB97M-V": 9.95, "PBE0-D3(BJ)": 9.89, "r²SCAN-D4": 9.94, "B2GP-PLYP-D3(BJ)": 9.86, "CCSD(T)": 10.01}, {"member": "e⁻ + SiH3(NMe2) → SiH2(NMe2)⁺ + H + 2 e⁻ (X = NMe2, dimethylamido)", "ωB97M-V": 9.98, "PBE0-D3(BJ)": 9.94, "r²SCAN-D4": 9.97, "B2GP-PLYP-D3(BJ)": 9.87, "CCSD(T)": 10.01}, {"member": "e⁻ + SiH3(NEtMe) → SiH2(NEtMe)⁺ + H + 2 e⁻ (X = NEtMe, ethylmethylamido)", "ωB97M-V": 9.92, "PBE0-D3(BJ)": 9.85, "r²SCAN-D4": 9.89, "B2GP-PLYP-D3(BJ)": 9.82, "CCSD(T)": 9.95}, {"member": "e⁻ + SiH3(NEt2) → SiH2(NEt2)⁺ + H + 2 e⁻ (X = NEt2, diethylamido)", "ωB97M-V": 9.83, "PBE0-D3(BJ)": 9.77, "r²SCAN-D4": 9.8, "B2GP-PLYP-D3(BJ)": 9.72, "CCSD(T)": 9.86}, {"member": "e⁻ + SiH3(NiPr2) → SiH2(NiPr2)⁺ + H + 2 e⁻ (X = NiPr2, diisopropylamido)", "ωB97M-V": 9.71, "PBE0-D3(BJ)": 9.64, "r²SCAN-D4": 9.67, "B2GP-PLYP-D3(BJ)": 9.58, "CCSD(T)": 9.74}, {"member": "e⁻ + SiH3(NsBu2) → SiH2(NsBu2)⁺ + H + 2 e⁻ (X = NsBu2, di-sec-butylamido)", "ωB97M-V": 9.65, "PBE0-D3(BJ)": 9.55, "r²SCAN-D4": 9.6, "B2GP-PLYP-D3(BJ)": 9.54, "CCSD(T)": 9.7}, {"member": "e⁻ + SiH3(NC4H8) → SiH2(NC4H8)⁺ + H + 2 e⁻ (X = NC4H8, pyrrolidino)", "ωB97M-V": 9.86, "PBE0-D3(BJ)": 9.8, "r²SCAN-D4": 9.83, "B2GP-PLYP-D3(BJ)": 9.75, "CCSD(T)": 9.89}, {"member": "e⁻ + SiH3(NSi2H6) → SiH2(NSi2H6)⁺ + H + 2 e⁻ (X = NSi2H6, disilylamido)", "ωB97M-V": 10.4, "PBE0-D3(BJ)": 10.37, "r²SCAN-D4": 10.46, "B2GP-PLYP-D3(BJ)": 10.31, "CCSD(T)": 10.46}, {"member": "e⁻ + SiH3(hmds) → SiH2(hmds)⁺ + H + 2 e⁻ (X = hmds, bis(trimethylsilyl)amido)", "ωB97M-V": 9.79, "PBE0-D3(BJ)": 9.72, "r²SCAN-D4": 9.78, "B2GP-PLYP-D3(BJ)": 9.72}, {"member": "e⁻ + SiH3(OH) → SiH2(OH)⁺ + H + 2 e⁻ (X = OH, hydroxo)", "ωB97M-V": 11.12, "PBE0-D3(BJ)": 11.13, "r²SCAN-D4": 11.2, "B2GP-PLYP-D3(BJ)": 11.08, "CCSD(T)": 11.22}, {"member": "e⁻ + SiH3(OMe) → SiH2(OMe)⁺ + H + 2 e⁻ (X = OMe, methoxo)", "ωB97M-V": 10.84, "PBE0-D3(BJ)": 10.83, "r²SCAN-D4": 10.89, "B2GP-PLYP-D3(BJ)": 10.77, "CCSD(T)": 10.92}, {"member": "e⁻ + SiH3(OEt) → SiH2(OEt)⁺ + H + 2 e⁻ (X = OEt, ethoxo)", "ωB97M-V": 10.72, "PBE0-D3(BJ)": 10.7, "r²SCAN-D4": 10.76, "B2GP-PLYP-D3(BJ)": 10.66, "CCSD(T)": 10.81}, {"member": "e⁻ + SiH3(OiPr) → SiH2(OiPr)⁺ + H + 2 e⁻ (X = OiPr, isopropoxo)", "ωB97M-V": 10.6, "PBE0-D3(BJ)": 10.57, "r²SCAN-D4": 10.63, "B2GP-PLYP-D3(BJ)": 10.53, "CCSD(T)": 10.7}, {"member": "e⁻ + SiH3(OtBu) → SiH2(OtBu)⁺ + H + 2 e⁻ (X = OtBu, tert-butoxo)", "ωB97M-V": 10.48, "PBE0-D3(BJ)": 10.44, "r²SCAN-D4": 10.49, "B2GP-PLYP-D3(BJ)": 10.4, "CCSD(T)": 10.57}, {"member": "e⁻ + SiH3(OCH2CF3) → SiH2(OCH2CF3)⁺ (rearranged) + H + 2 e⁻ (X = OCH2CF3, 2,2,2-trifluoroethoxo)", "note": "SiH2(OCH2CF3)⁺ has 1 stretched or broken C–F bond (2.95 Å) and 1 new Si–F contact at a bonding distance (1.61 Å). So this value isn't comparable with an intact ion's.", "ωB97M-V": 10.33, "PBE0-D3(BJ)": 10.32, "r²SCAN-D4": 10.26, "B2GP-PLYP-D3(BJ)": 10.28, "CCSD(T)": 10.43}, {"member": "e⁻ + SiH3(OPh) → SiH2(OPh)⁺ + H + 2 e⁻ (X = OPh, phenoxo)", "ωB97M-V": 10.88, "PBE0-D3(BJ)": 10.84, "r²SCAN-D4": 10.88, "B2GP-PLYP-D3(BJ)": 10.81, "CCSD(T)": 10.97}, {"member": "e⁻ + (SiH3)2O → SiH2(OSiH3)⁺ + H + 2 e⁻ (X = OSiH3, siloxo)", "ωB97M-V": 10.91, "PBE0-D3(BJ)": 10.91, "r²SCAN-D4": 11.01, "B2GP-PLYP-D3(BJ)": 10.86, "CCSD(T)": 11.0}, {"member": "e⁻ + SiH3(OSiMe3) → SiH2(OSiMe3)⁺ + H + 2 e⁻ (X = OSiMe3, trimethylsiloxo)", "ωB97M-V": 10.51, "PBE0-D3(BJ)": 10.48, "r²SCAN-D4": 10.56, "B2GP-PLYP-D3(BJ)": 10.46, "CCSD(T)": 10.63}, {"member": "e⁻ + SiH3(SH) → SiH2(SH)⁺ + H + 2 e⁻ (X = SH, sulfanyl)", "ωB97M-V": 11.03, "PBE0-D3(BJ)": 11.01, "r²SCAN-D4": 11.06, "B2GP-PLYP-D3(BJ)": 10.97, "CCSD(T)": 11.11}, {"member": "e⁻ + SiH3(SMe) → SiH2(SMe)⁺ + H + 2 e⁻ (X = SMe, methanethiolato)", "ωB97M-V": 10.68, "PBE0-D3(BJ)": 10.63, "r²SCAN-D4": 10.67, "B2GP-PLYP-D3(BJ)": 10.6, "CCSD(T)": 10.75}, {"member": "e⁻ + SiH3(StBu) → SiH2(StBu)⁺ + H + 2 e⁻ (X = StBu, tert-butanethiolato)", "ωB97M-V": 10.39, "PBE0-D3(BJ)": 10.3, "r²SCAN-D4": 10.35, "B2GP-PLYP-D3(BJ)": 10.29, "CCSD(T)": 10.46}, {"member": "e⁻ + SiH3(OAc) → SiH2(OAc)⁺ (rearranged) + H + 2 e⁻ (X = OAc, acetato)", "note": "SiH2(OAc)⁺ has 1 new Si–O contact at a bonding distance (1.75 Å). So this value isn't comparable with an intact ion's.", "ωB97M-V": 9.87, "PBE0-D3(BJ)": 9.82, "r²SCAN-D4": 9.9, "B2GP-PLYP-D3(BJ)": 9.89, "CCSD(T)": 9.99}, {"member": "e⁻ + SiH3(Me-amd) → SiH2(Me-amd)⁺ (rearranged) + H + 2 e⁻ (X = Me-amd, N,N'-dimethylacetamidinato)", "note": "SiH2(Me-amd)⁺ has 1 new Si–N contact at a bonding distance (1.78 Å). So this value isn't comparable with an intact ion's.", "ωB97M-V": 8.19, "PBE0-D3(BJ)": 8.09, "r²SCAN-D4": 8.19, "B2GP-PLYP-D3(BJ)": 8.12, "CCSD(T)": 8.28}, {"member": "e⁻ + SiH3(iPr-amd) → SiH2(iPr-amd)⁺ + H + 2 e⁻ (X = iPr-amd, N,N'-diisopropylacetamidinato)", "ωB97M-V": 7.89, "PBE0-D3(BJ)": 7.79, "r²SCAN-D4": 7.88, "B2GP-PLYP-D3(BJ)": 7.82}, {"member": "e⁻ + SiH3(dmae) → SiH2(dmae)⁺ (rearranged) + H + 2 e⁻ (X = dmae, 2-dimethylaminoethoxo)", "note": "SiH2(dmae)⁺ has 1 new Si–N contact at a bonding distance (1.87 Å). So this value isn't comparable with an intact ion's.", "ωB97M-V": 8.19, "PBE0-D3(BJ)": 8.13, "r²SCAN-D4": 8.21, "B2GP-PLYP-D3(BJ)": 8.08, "CCSD(T)": 8.19}, {"member": "e⁻ + SiH3(dmp) → SiH2(dmp)⁺ (rearranged) + H + 2 e⁻ (X = dmp, 3-dimethylaminopropyl)", "note": "SiH2(dmp)⁺ has 1 new Si–N contact at a bonding distance (1.88 Å). So this value isn't comparable with an intact ion's.", "ωB97M-V": 7.96, "PBE0-D3(BJ)": 7.89, "r²SCAN-D4": 7.97, "B2GP-PLYP-D3(BJ)": 7.85, "CCSD(T)": 7.97}], "agreement": {"margin": 0.05, "all methods": {"on_each_member's_sign": {"agree": 50, "disagree": 0}, "on_each_pair's_order": {"agree": 1116, "disagree": 8, "too_close_to_tell": 101}}, "PBE0-D3(BJ) against ωB97M-V": {"on_each_member's_sign": {"agree": 50, "disagree": 0}, "on_each_pair's_order": {"agree": 1141, "disagree": 0, "too_close_to_tell": 84}, "mean_difference": -0.0486, "mean_absolute_difference_as_percent_of_the_mean_size": 0.5, "mean_absolute_difference_in_changes_between_members_as_percent_of_their_mean_size": 5.5}, "r²SCAN-D4 against ωB97M-V": {"on_each_member's_sign": {"agree": 50, "disagree": 0}, "on_each_pair's_order": {"agree": 1148, "disagree": 0, "too_close_to_tell": 77}, "mean_difference": 0.0172, "mean_absolute_difference_as_percent_of_the_mean_size": 0.4, "mean_absolute_difference_in_changes_between_members_as_percent_of_their_mean_size": 6.1}, "B2GP-PLYP-D3(BJ) against ωB97M-V": {"on_each_member's_sign": {"agree": 50, "disagree": 0}, "on_each_pair's_order": {"agree": 1142, "disagree": 0, "too_close_to_tell": 83}, "mean_difference": -0.0554, "mean_absolute_difference_as_percent_of_the_mean_size": 0.6, "mean_absolute_difference_in_changes_between_members_as_percent_of_their_mean_size": 5.0}, "CCSD(T) against ωB97M-V": {"on_each_member's_sign": {"agree": 48, "disagree": 0}, "on_each_pair's_order": {"agree": 1051, "disagree": 1, "too_close_to_tell": 76}, "mean_difference": 0.0921, "mean_absolute_difference_as_percent_of_the_mean_size": 0.9, "mean_absolute_difference_in_changes_between_members_as_percent_of_their_mean_size": 5.6}}}, {"quantity": "the threshold at 0 K of dissociative attachment, with the electron on what remains, in eV", "methods_and_checks": ["A threshold is the least energy that an electron has to bring for the parts at rest, with no barrier or resonance calculated, and a negative one means that the step gives out energy. Single points in PySCF, in a triple-zeta basis with diffuse functions (quadruple zeta for CCSD(T)), on ωB97X-D3(BJ) structures, with a shared spin–orbit shift and, unless the value is vertical, zero-point energy. A member may never have been made. Each ion has the lowest form that any start reached. Other isomers weren't searched for, and may lie lower. Thresholds of attachment aren't checked against measurements."], "members": [{"member": "e⁻ + SiCpH3 → SiCpH2⁻ + H (X = Cp)", "ωB97M-V": 2.25, "PBE0-D3(BJ)": 2.18, "r²SCAN-D4": 2.21, "B2GP-PLYP-D3(BJ)": 2.29, "CCSD(T)": 2.29}, {"member": "e⁻ + Si(allyl)H3 → Si(allyl)H2⁻ (rearranged) + H (X = allyl, allyl)", "note": "Si(allyl)H2⁻ has 2 stretched or broken Si–C bonds (2.91, 3.93 Å). So this value isn't comparable with an intact ion's.", "ωB97M-V": 2.48, "PBE0-D3(BJ)": 2.39, "r²SCAN-D4": 2.41, "B2GP-PLYP-D3(BJ)": 2.54, "CCSD(T)": 2.51}, {"member": "e⁻ + SiH4 → SiH3⁻ + H (X = H)", "ωB97M-V": 2.47, "PBE0-D3(BJ)": 2.39, "r²SCAN-D4": 2.44, "B2GP-PLYP-D3(BJ)": 2.57, "CCSD(T)": 2.52}, {"member": "e⁻ + SiH3Me → SiH2Me⁻ + H (X = Me)", "ωB97M-V": 2.79, "PBE0-D3(BJ)": 2.72, "r²SCAN-D4": 2.77, "B2GP-PLYP-D3(BJ)": 2.86, "CCSD(T)": 2.81}, {"member": "e⁻ + SiH3Et → SiH2Et⁻ + H (X = Et)", "ωB97M-V": 2.69, "PBE0-D3(BJ)": 2.63, "r²SCAN-D4": 2.67, "B2GP-PLYP-D3(BJ)": 2.77, "CCSD(T)": 2.71}, {"member": "e⁻ + SiH3(nPr) → SiH2(nPr)⁻ + H (X = nPr, propyl)", "ωB97M-V": 2.66, "PBE0-D3(BJ)": 2.6, "r²SCAN-D4": 2.64, "B2GP-PLYP-D3(BJ)": 2.74, "CCSD(T)": 2.68}, {"member": "e⁻ + SiH3(iPr) → SiH2(iPr)⁻ + H (X = iPr, isopropyl)", "ωB97M-V": 2.64, "PBE0-D3(BJ)": 2.58, "r²SCAN-D4": 2.61, "B2GP-PLYP-D3(BJ)": 2.71, "CCSD(T)": 2.65}, {"member": "e⁻ + SiH3(nBu) → SiH2(nBu)⁻ + H (X = nBu, butyl)", "ωB97M-V": 2.65, "PBE0-D3(BJ)": 2.59, "r²SCAN-D4": 2.63, "B2GP-PLYP-D3(BJ)": 2.73, "CCSD(T)": 2.67}, {"member": "e⁻ + SiH3(iBu) → SiH2(iBu)⁻ + H (X = iBu, isobutyl)", "ωB97M-V": 2.64, "PBE0-D3(BJ)": 2.57, "r²SCAN-D4": 2.61, "B2GP-PLYP-D3(BJ)": 2.71, "CCSD(T)": 2.65}, {"member": "e⁻ + SiH3(tBu) → SiH2(tBu)⁻ + H (X = tBu, tert-butyl)", "ωB97M-V": 2.57, "PBE0-D3(BJ)": 2.52, "r²SCAN-D4": 2.54, "B2GP-PLYP-D3(BJ)": 2.64, "CCSD(T)": 2.58}, {"member": "e⁻ + SiH3(CH2tBu) → SiH2(CH2tBu)⁻ + H (X = CH2tBu, neopentyl)", "ωB97M-V": 2.62, "PBE0-D3(BJ)": 2.56, "r²SCAN-D4": 2.59, "B2GP-PLYP-D3(BJ)": 2.69, "CCSD(T)": 2.64}, {"member": "e⁻ + SiH3(CH2SiMe3) → SiH2(CH2SiMe3)⁻ + H (X = CH2SiMe3, trimethylsilylmethyl)", "ωB97M-V": 2.56, "PBE0-D3(BJ)": 2.51, "r²SCAN-D4": 2.55, "B2GP-PLYP-D3(BJ)": 2.64, "CCSD(T)": 2.57}, {"member": "e⁻ + SiH3(CH2Ph) → SiH2(CH2Ph)⁻ + H (X = CH2Ph, benzyl)", "ωB97M-V": 2.41, "PBE0-D3(BJ)": 2.31, "r²SCAN-D4": 2.32, "B2GP-PLYP-D3(BJ)": 2.46, "CCSD(T)": 2.42}, {"member": "e⁻ + SiH3(CF3) → SiH2(CF3)⁻ + H (X = CF3, trifluoromethyl)", "ωB97M-V": 1.68, "PBE0-D3(BJ)": 1.66, "r²SCAN-D4": 1.69, "B2GP-PLYP-D3(BJ)": 1.76, "CCSD(T)": 1.72}, {"member": "e⁻ + SiH3(vinyl) → SiH2(vinyl)⁻ + H (X = vinyl, vinyl)", "ωB97M-V": 2.49, "PBE0-D3(BJ)": 2.38, "r²SCAN-D4": 2.4, "B2GP-PLYP-D3(BJ)": 2.54, "CCSD(T)": 2.52}, {"member": "e⁻ + SiH3Ph → SiH2Ph⁻ + H (X = Ph)", "ωB97M-V": 2.32, "PBE0-D3(BJ)": 2.22, "r²SCAN-D4": 2.23, "B2GP-PLYP-D3(BJ)": 2.37, "CCSD(T)": 2.33}, {"member": "e⁻ + Si2H6 → Si2H5⁻ + H (X = SiH3, silyl)", "ωB97M-V": 1.91, "PBE0-D3(BJ)": 1.84, "r²SCAN-D4": 1.87, "B2GP-PLYP-D3(BJ)": 2.01, "CCSD(T)": 1.95}, {"member": "e⁻ + SiH3(SiMe3) → SiH2(SiMe3)⁻ + H (X = SiMe3, trimethylsilyl)", "ωB97M-V": 2.14, "PBE0-D3(BJ)": 2.1, "r²SCAN-D4": 2.12, "B2GP-PLYP-D3(BJ)": 2.21, "CCSD(T)": 2.14}, {"member": "e⁻ + SiH3F → SiH2F⁻ + H (X = F)", "ωB97M-V": 2.46, "PBE0-D3(BJ)": 2.4, "r²SCAN-D4": 2.48, "B2GP-PLYP-D3(BJ)": 2.57, "CCSD(T)": 2.55}, {"member": "e⁻ + SiH3Cl → SiH2Cl⁻ + H (X = Cl)", "ωB97M-V": 1.98, "PBE0-D3(BJ)": 1.94, "r²SCAN-D4": 2.01, "B2GP-PLYP-D3(BJ)": 2.07, "CCSD(T)": 2.06}, {"member": "e⁻ + SiH3Br → SiH2Br⁻ + H (X = Br)", "ωB97M-V": 1.8, "PBE0-D3(BJ)": 1.76, "r²SCAN-D4": 1.83, "B2GP-PLYP-D3(BJ)": 1.88, "CCSD(T)": 1.86}, {"member": "e⁻ + SiH3I → SiH2I⁻ + H (X = I)", "ωB97M-V": 1.57, "PBE0-D3(BJ)": 1.53, "r²SCAN-D4": 1.59, "B2GP-PLYP-D3(BJ)": 1.65, "CCSD(T)": 1.63}, {"member": "e⁻ + SiH3(NCO) → SiH2(NCO)⁻ + H (X = NCO, isocyanato)", "ωB97M-V": 1.98, "PBE0-D3(BJ)": 1.92, "r²SCAN-D4": 2.0, "B2GP-PLYP-D3(BJ)": 2.05, "CCSD(T)": 2.0}, {"member": "e⁻ + SiH3(NH2) → SiH2(NH2)⁻ + H (X = NH2, amido)", "ωB97M-V": 2.83, "PBE0-D3(BJ)": 2.77, "r²SCAN-D4": 2.83, "B2GP-PLYP-D3(BJ)": 2.92, "CCSD(T)": 2.87}, {"member": "e⁻ + SiH3(NHtBu) → SiH2(NHtBu)⁻ + H (X = NHtBu, tert-butylamido)", "ωB97M-V": 2.68, "PBE0-D3(BJ)": 2.62, "r²SCAN-D4": 2.66, "B2GP-PLYP-D3(BJ)": 2.76, "CCSD(T)": 2.7}, {"member": "e⁻ + SiH3(NMe2) → SiH2(NMe2)⁻ + H (X = NMe2, dimethylamido)", "ωB97M-V": 2.62, "PBE0-D3(BJ)": 2.56, "r²SCAN-D4": 2.6, "B2GP-PLYP-D3(BJ)": 2.7, "CCSD(T)": 2.66}, {"member": "e⁻ + SiH3(NEtMe) → SiH2(NEtMe)⁻ + H (X = NEtMe, ethylmethylamido)", "ωB97M-V": 2.61, "PBE0-D3(BJ)": 2.55, "r²SCAN-D4": 2.59, "B2GP-PLYP-D3(BJ)": 2.7, "CCSD(T)": 2.65}, {"member": "e⁻ + SiH3(NEt2) → SiH2(NEt2)⁻ + H (X = NEt2, diethylamido)", "ωB97M-V": 2.61, "PBE0-D3(BJ)": 2.56, "r²SCAN-D4": 2.59, "B2GP-PLYP-D3(BJ)": 2.7, "CCSD(T)": 2.65}, {"member": "e⁻ + SiH3(NiPr2) → SiH2(NiPr2)⁻ + H (X = NiPr2, diisopropylamido)", "ωB97M-V": 2.63, "PBE0-D3(BJ)": 2.56, "r²SCAN-D4": 2.6, "B2GP-PLYP-D3(BJ)": 2.71, "CCSD(T)": 2.65}, {"member": "e⁻ + SiH3(NsBu2) → SiH2(NsBu2)⁻ + H (X = NsBu2, di-sec-butylamido)", "ωB97M-V": 2.55, "PBE0-D3(BJ)": 2.48, "r²SCAN-D4": 2.52, "B2GP-PLYP-D3(BJ)": 2.64, "CCSD(T)": 2.58}, {"member": "e⁻ + SiH3(NC4H8) → SiH2(NC4H8)⁻ + H (X = NC4H8, pyrrolidino)", "ωB97M-V": 2.59, "PBE0-D3(BJ)": 2.54, "r²SCAN-D4": 2.57, "B2GP-PLYP-D3(BJ)": 2.67, "CCSD(T)": 2.62}, {"member": "e⁻ + SiH3(NSi2H6) → SiH2(NSi2H6)⁻ + H (X = NSi2H6, disilylamido)", "ωB97M-V": 2.09, "PBE0-D3(BJ)": 2.03, "r²SCAN-D4": 2.07, "B2GP-PLYP-D3(BJ)": 2.2, "CCSD(T)": 2.14}, {"member": "e⁻ + SiH3(hmds) → SiH2(hmds)⁻ + H (X = hmds, bis(trimethylsilyl)amido)", "ωB97M-V": 2.37, "PBE0-D3(BJ)": 2.34, "r²SCAN-D4": 2.37, "B2GP-PLYP-D3(BJ)": 2.45}, {"member": "e⁻ + SiH3(OH) → SiH2(OH)⁻ + H (X = OH, hydroxo)", "ωB97M-V": 2.71, "PBE0-D3(BJ)": 2.65, "r²SCAN-D4": 2.73, "B2GP-PLYP-D3(BJ)": 2.81, "CCSD(T)": 2.78}, {"member": "e⁻ + SiH3(OMe) → SiH2(OMe)⁻ + H (X = OMe, methoxo)", "ωB97M-V": 2.56, "PBE0-D3(BJ)": 2.5, "r²SCAN-D4": 2.56, "B2GP-PLYP-D3(BJ)": 2.67, "CCSD(T)": 2.63}, {"member": "e⁻ + SiH3(OEt) → SiH2(OEt)⁻ + H (X = OEt, ethoxo)", "ωB97M-V": 2.55, "PBE0-D3(BJ)": 2.5, "r²SCAN-D4": 2.56, "B2GP-PLYP-D3(BJ)": 2.66, "CCSD(T)": 2.61}, {"member": "e⁻ + SiH3(OiPr) → SiH2(OiPr)⁻ + H (X = OiPr, isopropoxo)", "ωB97M-V": 2.55, "PBE0-D3(BJ)": 2.5, "r²SCAN-D4": 2.56, "B2GP-PLYP-D3(BJ)": 2.66, "CCSD(T)": 2.61}, {"member": "e⁻ + SiH3(OtBu) → SiH2(OtBu)⁻ + H (X = OtBu, tert-butoxo)", "ωB97M-V": 2.62, "PBE0-D3(BJ)": 2.56, "r²SCAN-D4": 2.62, "B2GP-PLYP-D3(BJ)": 2.72, "CCSD(T)": 2.67}, {"member": "e⁻ + SiH3(OCH2CF3) → SiH2(OCH2CF3)⁻ + H (X = OCH2CF3, 2,2,2-trifluoroethoxo)", "ωB97M-V": 2.09, "PBE0-D3(BJ)": 2.04, "r²SCAN-D4": 2.11, "B2GP-PLYP-D3(BJ)": 2.19, "CCSD(T)": 2.15}, {"member": "e⁻ + SiH3(OPh) → SiH2(OPh)⁻ + H (X = OPh, phenoxo)", "ωB97M-V": 2.16, "PBE0-D3(BJ)": 2.09, "r²SCAN-D4": 2.15, "B2GP-PLYP-D3(BJ)": 2.25, "CCSD(T)": 2.22}, {"member": "e⁻ + (SiH3)2O → SiH2(OSiH3)⁻ + H (X = OSiH3, siloxo)", "ωB97M-V": 2.4, "PBE0-D3(BJ)": 2.34, "r²SCAN-D4": 2.4, "B2GP-PLYP-D3(BJ)": 2.52, "CCSD(T)": 2.48}, {"member": "e⁻ + SiH3(OSiMe3) → SiH2(OSiMe3)⁻ + H (X = OSiMe3, trimethylsiloxo)", "ωB97M-V": 2.56, "PBE0-D3(BJ)": 2.52, "r²SCAN-D4": 2.58, "B2GP-PLYP-D3(BJ)": 2.67, "CCSD(T)": 2.61}, {"member": "e⁻ + SiH3(SH) → SiH2(SH)⁻ + H (X = SH, sulfanyl)", "ωB97M-V": 2.05, "PBE0-D3(BJ)": 1.98, "r²SCAN-D4": 2.04, "B2GP-PLYP-D3(BJ)": 2.12, "CCSD(T)": 2.09}, {"member": "e⁻ + SiH3(SMe) → SiH2(SMe)⁻ + H (X = SMe, methanethiolato)", "ωB97M-V": 2.08, "PBE0-D3(BJ)": 2.02, "r²SCAN-D4": 2.07, "B2GP-PLYP-D3(BJ)": 2.15, "CCSD(T)": 2.11}, {"member": "e⁻ + SiH3(StBu) → SiH2(StBu)⁻ + H (X = StBu, tert-butanethiolato)", "ωB97M-V": 2.03, "PBE0-D3(BJ)": 1.95, "r²SCAN-D4": 2.0, "B2GP-PLYP-D3(BJ)": 2.08, "CCSD(T)": 2.04}, {"member": "e⁻ + SiH3(OAc) → SiH2(OAc)⁻ + H (X = OAc, acetato)", "ωB97M-V": 2.21, "PBE0-D3(BJ)": 2.14, "r²SCAN-D4": 2.23, "B2GP-PLYP-D3(BJ)": 2.31, "CCSD(T)": 2.28}, {"member": "e⁻ + SiH3(Me-amd) → SiH2(Me-amd)⁻ + H (X = Me-amd, N,N'-dimethylacetamidinato)", "ωB97M-V": 2.31, "PBE0-D3(BJ)": 2.23, "r²SCAN-D4": 2.27, "B2GP-PLYP-D3(BJ)": 2.37, "CCSD(T)": 2.33}, {"member": "e⁻ + SiH3(iPr-amd) → SiH2(iPr-amd)⁻ (rearranged) + H (X = iPr-amd, N,N'-diisopropylacetamidinato)", "note": "SiH2(iPr-amd)⁻ has 1 stretched or broken Si–N bond (4.04 Å). So this value isn't comparable with an intact ion's.", "ωB97M-V": 2.33, "PBE0-D3(BJ)": 2.27, "r²SCAN-D4": 2.29, "B2GP-PLYP-D3(BJ)": 2.39}, {"member": "e⁻ + SiH3(dmae) → SiH2(dmae)⁻ + H (X = dmae, 2-dimethylaminoethoxo)", "ωB97M-V": 2.62, "PBE0-D3(BJ)": 2.58, "r²SCAN-D4": 2.61, "B2GP-PLYP-D3(BJ)": 2.72, "CCSD(T)": 2.67}, {"member": "e⁻ + SiH3(dmp) → SiH2(dmp)⁻ + H (X = dmp, 3-dimethylaminopropyl)", "ωB97M-V": 2.67, "PBE0-D3(BJ)": 2.6, "r²SCAN-D4": 2.61, "B2GP-PLYP-D3(BJ)": 2.72, "CCSD(T)": 2.66}], "agreement": {"margin": 0.05, "all methods": {"on_each_member's_sign": {"agree": 50, "disagree": 0}, "on_each_pair's_order": {"agree": 978, "disagree": 0, "too_close_to_tell": 247}}, "PBE0-D3(BJ) against ωB97M-V": {"on_each_member's_sign": {"agree": 50, "disagree": 0}, "on_each_pair's_order": {"agree": 1034, "disagree": 0, "too_close_to_tell": 191}, "mean_difference": -0.0612, "mean_absolute_difference_as_percent_of_the_mean_size": 2.6, "mean_absolute_difference_in_changes_between_members_as_percent_of_their_mean_size": 5.6}, "r²SCAN-D4 against ωB97M-V": {"on_each_member's_sign": {"agree": 50, "disagree": 0}, "on_each_pair's_order": {"agree": 1004, "disagree": 0, "too_close_to_tell": 221}, "mean_difference": -0.0168, "mean_absolute_difference_as_percent_of_the_mean_size": 1.1, "mean_absolute_difference_in_changes_between_members_as_percent_of_their_mean_size": 9.8}, "B2GP-PLYP-D3(BJ) against ωB97M-V": {"on_each_member's_sign": {"agree": 50, "disagree": 0}, "on_each_pair's_order": {"agree": 1016, "disagree": 0, "too_close_to_tell": 209}, "mean_difference": 0.0816, "mean_absolute_difference_as_percent_of_the_mean_size": 3.4, "mean_absolute_difference_in_changes_between_members_as_percent_of_their_mean_size": 6.7}, "CCSD(T) against ωB97M-V": {"on_each_member's_sign": {"agree": 48, "disagree": 0}, "on_each_pair's_order": {"agree": 911, "disagree": 0, "too_close_to_tell": 217}, "mean_difference": 0.0371, "mean_absolute_difference_as_percent_of_the_mean_size": 1.6, "mean_absolute_difference_in_changes_between_members_as_percent_of_their_mean_size": 8.0}}}]}